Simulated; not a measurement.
{"formula": "Li3SmDy2Se6", "space_group": "C2/m", "property": "relaxed structure and formation energy", "method": {"name": "r²SCAN", "program": "our DFT code", "known_error": "On compounds of trivalent lanthanides with 4f in the core in our tests, it missed measured volumes by 1.5% and five formation enthalpies by 0.1 eV per atom on average. Its competing phases and elements may have used any of our builds. Put on one zero, their energies agreed within 0.13 meV per atom in nine of ten, but about one magnetic run in fifty ended in another state."}, "notes": ["A learned potential took the relaxation's first steps, and DFT finished it. No distortion of lower symmetry was looked for, except any that an order of spins or orbitals brings, so the crystal may be unstable against one.", "The hull is built from a list of measured and predicted phases of these elements, in the same method. Most of those were relaxed by a learned potential and then loosely by DFT, which in a few left the potential's cell as it was.", "A label such as Li1 counts that element's sites, in the structure's order.", "The formation energy is relative to bcc Li, rhombohedral Sm, hcp Dy (taken without spin, though weak 5d moments would lower that metal by about 20 meV per atom in r²SCAN with 4f frozen) and trigonal Se.", "Our list of phases has no other structure of this formula, so none was compared.", "Sm and Dy are calculated as trivalent, with their 4f electrons held in the core, so those moments and levels are left out. Their PAW files are pslibrary's, regenerated with an added f projector that was set by agreement with VASP.", "Holding 4f in the core leaves false steps in formation energy from one lanthanide to the next. The energy above the hull mostly cancels these steps. A frozen 4f shell overstates the lanthanides' contraction. In our r²SCAN tests against measured cells, insulators' volumes were typically 2% too large with Pr or Nd and 1 to 2% too small with Dy to Tm, against 0.5% too large with Y, La or Lu. Sm's empty 4f level may really lie below the conduction band, and narrow the gap.", "The gap in r²SCAN is typically 20 to 30% too narrow, by our tests."], "structure": {"cell": {"a": 7.072, "b": 12.252, "c": 6.913, "beta": 109.92}, "sites": [["Li", "2a", 0, 0, 0], ["Li", "4g", 0, 0.332, 0], ["Sm", "2d", 0, 0.5, 0.5], ["Dy", "4h", 0, 0.1666, 0.5], ["Se", "4i", 0.2457, 0, 0.7533], ["Se", "8j", 0.2466, 0.1694, 0.2477]], "relaxed_in": "r²SCAN", "before_relaxation": {"source": "a calculated one from the Alexandria database", "space_group": "C2/m", "cell": {"a": 7.099, "b": 12.298, "c": 6.921, "beta": 109.97}, "sites": [["Li", "2a", 0, 0, 0], ["Li", "4g", 0, 0.3328, 0], ["Sm", "2d", 0, 0.5, 0.5], ["Dy", "4h", 0, 0.1666, 0.5], ["Se", "4i", 0.2463, 0, 0.7552], ["Se", "8j", 0.2461, 0.1693, 0.2458]]}}, "values": {"formation_energy_eV_per_atom": -1.955, "energy_above_hull_meV_per_atom": 1, "band_gap_eV": 1.9, "gap_is_direct": false, "least_direct_gap_eV": 2.43, "density_g_per_cm3": 5.72, "volume_Å3_per_atom": 23.46, "magnetic_order_without_4f_moments": "none", "dimensions_of_bonding": 3, "is_polar": false, "nearest_neighbours_Å": {"Li–Se": 2.81, "Dy–Se": 2.86, "Sm–Se": 2.9}, "neighbours": {"Li1": "6 Se (2 at 2.82 and 4 at 2.87 Å) [LiSe₆ octahedron]", "Li2": "6 Se (2 at 2.81, 2 at 2.87 and 2 at 2.88 Å) [LiSe₆ octahedron]", "Sm": "6 Se (4 at 2.90 and 2 at 2.91 Å) [SmSe₆ octahedron]", "Dy": "6 Se at 2.86 Å [DySe₆ octahedron]", "Se1": "3 Li (1 at 2.82 and 2 at 2.88 Å), 2 Dy at 2.86 Å and 1 Sm at 2.91 Å", "Se2": "3 Li (1 at 2.81 and 2 at 2.87 Å), 2 Dy at 2.86 Å and 1 Sm at 2.90 Å"}, "lowest_mixture_of_other_formulas": [{"formula": "LiDySe2", "space_group": "R-3m", "share_of_atoms": 0.667, "formation_energy_eV_per_atom": -1.963, "structure_is_from": "the Materials Project"}, {"formula": "LiSmSe2", "space_group": "R-3m", "share_of_atoms": 0.333, "formation_energy_eV_per_atom": -1.942, "structure_is_by_analogy": true}], "energy_above_that_mixture_meV_per_atom": 1}, "notes_on_the_results": {"notes": ["Through its 6 Se, each Li shares edges with 6 Li, 2 Sm and 4 Dy, and corners with 2 Sm and 4 Dy. Through its 6 Se, Sm shares edges with 6 Li and 6 Dy, and corners with 6 Li. Through its 6 Se, Dy shares edges with 6 Li, 3 Sm and 3 Dy, and corners with 6 Li.", "No moments survive from a start with parallel spins.", "The band gap is indirect, from Γ to the zone-boundary point k = (0, 1, 0). The least direct gap lies at the zone-boundary point k = (0.5, 0.5, −0.5). Here k is in the reciprocal axes of the conventional cell."]}, "run_times": {"relaxation_and_ground_state": ["Our DFT code, r²SCAN single point, 2 runs (12 atoms): 34 s (135 k-points) and 44 s (36 k-points, spin-polarised) on 4 vCPUs (Intel Xeon).", "Our DFT code, r²SCAN relaxation (12 atoms, 36 k-points, 5 steps): 28 s on 4 vCPUs (Intel Xeon).", "Our DFT code, r²SCAN single point with band energies (12 atoms, 36 k-points, bands at 65 k-points): 9 s on 16 vCPUs (Intel Xeon).", "Our DFT code, r²SCAN single point with band energies, 3 runs (12 atoms, 36 k-points): from 21 s (bands at 15 k-points) to 29 s (bands at 26 k-points) on 4 vCPUs (Intel Xeon), summing to 75 s.", "Together these used 14 vCPU-minutes."]}}